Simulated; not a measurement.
{"formula": "SrCa2BiN", "space_group": "P4/mmm", "property": "point defect", "of": {"defect": "Bi on N's site"}, "method": {"name": "DD-RSH-CAM supercell at one k-point, with the atoms held where r²SCAN+rVV10 left them after a search in PBEsol, and corrected for its size", "program": "VASP 6.6.1, with our DFT code for the band gap and the permittivities, and pydefect 0.10.1 for the correction"}, "notes": ["An electron that might trap itself beside it wasn't sought. Only the nearest neighbours are listed, so longer bonds may be left out.", "The remaining notes are on the crystal's structure and ground state.", "The ground state's two gaps alone don't show whether spin–orbit coupling has inverted the bands.", "Without spin–orbit coupling, the gap in r²SCAN+rVV10 of a compound of Pb, Bi or Po can be far wider than the real one, as it is in PbTe and Bi₂Te₃.", "With spin–orbit coupling a gap in r²SCAN+rVV10 is usually too narrow, unless the bands are inverted, so it needn't be nearer the real one than the gap without."], "caution": "Some of these results are doubtful; see the notes after them.", "structure": {"cell": {"a": 4.905, "c": 5.155}, "sites": [["Sr", "1a", 0, 0, 0], ["Ca", "2e", 0, 0.5, 0.5], ["Bi", "1c", 0.5, 0.5, 0], ["N", "1b", 0, 0, 0.5]], "relaxed_in": "r²SCAN+rVV10", "starting_structure": "a calculated one from the Alexandria database"}, "values": {"host_band_gap_eV": 0.83}, "ground_state": {"method": "r²SCAN+rVV10", "program": "our DFT code", "energy_above_hull_meV_per_atom": 20, "magnetic_order": "none"}, "notes_on_the_results": {"notes": ["Those differ slightly, which adds to the error of any difference between the runs, and can by itself fail a check.", "Charges from +2 to −2 were calculated, in a supercell of 50 atoms whose images lie 11.1 Å apart. There, at one mean-value k-point, away from Γ, VASP relaxed 15 defect structures with PBEsol, and then, with r²SCAN+rVV10, the best at each charge that the defect held. A relaxation stops, often at its first step in the second functional, once it is predicted to gain under 4 meV more in the first or 8 meV in the second, and that gain is counted. One that runs out of steps may have up to 50 meV left. The size correction (after Kumagai and Oba) uses a static permittivity of 24 to 31 by axis, from our DFT code's perturbation theory with r²SCAN. That functional gives this crystal a direct gap of only 0.51 eV, so the permittivity is a rough one, from a coarse k-mesh that avoids the points of high symmetry.", "VASP then ran DD-RSH-CAM on three of the defect's structures and on the perfect cell, with the atoms held. Those are the states that were stable in r²SCAN or might become so, and the hybrid hasn't tested any other charge. The valence-band top is the perfect cell's highest level, moved by r²SCAN's step from its k-point to the true top, and the gap of 0.8 eV is DD-RSH-CAM's by our DFT code. These values leave out spin–orbit coupling, which narrows the ground state's gap by 0.30 eV. DD-RSH-CAM's share of exact exchange falls from 100% at short range to 10% at long range, which is the inverse of the crystal's electronic permittivity, and is half way between at 0.4 Å.", "As the Fermi level rises through the gap, the defect's charge goes from +1 to 0. (+1/0) lies 0.19 eV above the valence-band top and 0.64 eV below the conduction-band bottom. No negative state was found to be stable in the gap.", "Counting from the valence-band top, the study from r²SCAN+rVV10's energies, in HSE06's gap of 0.8 eV, has (+1/0) at 0.17 eV. That puts (+1/0) 0.66 eV below HSE06's conduction-band bottom.", "At a charge of 0, it has 4 Ca at 2.79 Å and 2 Sr at 2.89 Å, where N had 4 Ca at 2.45 Å and 2 Sr at 2.58 Å. At a charge of +1, with one unpaired electron and 45% of the atoms' spin on one Bi, it has 4 Ca at 2.82 Å and 2 Sr at 2.90 Å, where N had 4 Ca at 2.45 Å and 2 Sr at 2.58 Å."], "on_the_method": {"known_error": "This sort of defect wasn't checked systematically, but donors' levels deeper than 0.1 eV were 0.4 eV from measured ones on average, and anion vacancies' 0.2 eV."}}, "run_times": {"this_property": ["Our DFT code, r²SCAN DFPT permittivity and Born charges with their ground state (5 atoms, 320 k-points, 3,211-point k-mesh for the density and further k-points of its own for the field's response): 25 s on 16 vCPUs (AMD EPYC).", "Our DFT code, RPA@r²SCAN dielectric matrix at one q-point with its ground state (5 atoms, 4 k-points, 1,113 empty bands, 150 eV screening cutoff): 13 s on 16 vCPUs (Intel Xeon).", "Our DFT code, DD-RSH-CAM single point (5 atoms, 128 k-points): 17 s on 16 vCPUs (Intel Xeon).", "Our DFT code, r²SCAN single point, 2 runs (5 atoms): 6 s (5×5×5 k-mesh) and 8 s (320 k-points) on 4 vCPUs (AMD EPYC).", "Our DFT code, r²SCAN single point with band energies, 2 runs (5 atoms, 192 k-points): 6 s (bands at 3 k-points) and 10 s (bands at 113 k-points) on 4 vCPUs (AMD EPYC).", "Our DFT code, HSE06 single point (5 atoms, 128 k-points): 16 s on 16 vCPUs (Intel Xeon).", "Our DFT code, r²SCAN single point with band energies (5 atoms, 216 k-points, bands at 4 k-points): 5 s on 4 vCPUs (Intel Xeon).", "Our DFT code, r²SCAN DFPT permittivity and Born charges with their ground state (5 atoms, 5×5×5 k-mesh): 3.0 min on 4 vCPUs (Intel Xeon).", "Our DFT code, r²SCAN DFPT Γ-point phonons with their ground state (5 atoms, 5×5×5 k-mesh): 9.0 min on 4 vCPUs (Intel Xeon).", "pydefect, finite-size charge corrections, 17 runs: 2 to 3 s each on 4 vCPUs (AMD EPYC), summing to 44 s.", "Its runs, timed or not, include those on the perfect crystal, and the semilocal search for the defect's structures."]}}